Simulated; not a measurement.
{"material": "In₀.₀₆₂₅Al₀.₅Ga₀.₄₃₇₅N/GaN on GaN(10−10)", "family": "junctions of wurtzite nitrides and oxides", "design": {"substrate": "GaN", "face": "10-10", "first": "In0.0625Al0.5Ga0.4375N", "second": "GaN"}, "junction": "In₀.₀₆₂₅Al₀.₅Ga₀.₄₃₇₅N/GaN on GaN(10−10)", "substrate": "GaN", "face": "10-10", "method": "VASP. Each layer is strained to the substrate's lattice and relaxed in r²SCAN+rVV10. Its band edges are HSE06's, plus the shift that spin–orbit coupling gives the valence edge in r²SCAN. A superlattice of the two, relaxed in r²SCAN, lines them up. An alloy's conduction edge is the centre of its lowest unfolded valley.", "check_against_measurements": {"summary": "Against ten measured wurtzite junctions, all with GaN or ZnO as one side, changes in the barrier for holes were worse than predicting none. That comes from ScAlN on GaN, which missed a second-hand value (Jin et al., 2020, as quoted by Lonergan et al., 2026) by 0.79 eV. Our DFT code gives the same barrier within 0.01, and the cause is unchecked. Scandium was left out of these rules after that was seen. The other nine missed by 0.07 on average, where their measured barriers average only 0.11 and none is over 0.25, so they miss the bar too. Of four barriers for electrons, two came out at about half the measured value, and one at over twice it. Larger barriers are unchecked, and the gaps weren't scored.", "properties": {"barrier for electrons": {"bar": "missed, with only four measured junctions against the six needed, which were 0.18 eV off on barriers that average 0.33", "least_change_taken_as_resolved": "0.35 eV"}, "barrier for holes": {"bar": "missed, with an error in a change of 0.25 eV, or 0.09 without one junction with scandium, where predicting no change has 0.17 and the bar is half of that", "least_change_taken_as_resolved": "0.35 eV"}}, "failed": {"barrier for holes, counting one junction with scandium, which was then left out of the family": "an error in a change of 0.25 eV, against a bar of 0.09 and 0.17 for predicting no change"}}, "limits": "The atoms are at rest and the interfaces abrupt. Each layer is taken as coherent and uniform, whether or not it could be grown so. This method's gaps are mostly too small, by up to about 0.3 eV in cubic III–V compounds, 0.5 in cubic II–VI ones and 0.9 in ZnO, so it can close a narrow gap that is really open. An alloy's small cell can split its top valence bands without any strain, which lifts its valence edge. The small cell also mixes the valleys, so the conduction edge can lie 0.3 eV above the cell's lowest level, and is then uncertain by about 0.1.", "definition": "A barrier is the step in energy that a carrier meets in passing from the first layer into the second, as the mean of the superlattice's two interfaces. For electrons it is the second layer's conduction edge less the first's, and for holes the first layer's valence edge less the second's.", "barriers_eV": {"HSE06": {"electrons": -0.284, "holes": -0.148}, "HSE06 with spin–orbit coupling": {"electrons": -0.284, "holes": -0.15}}, "alignment_as_calculated": "of type I, with both carriers in the second layer, though its smaller barrier is near enough to zero for the method's error to change the type", "first_layer": {"material": "In0.0625Al0.5Ga0.4375N", "cell": "one special quasirandom structure of 32 atoms", "unstrained_a_by_Vegards_law_A": 3.164, "mean_strain_in_plane_percent": 0.99, "strain_along_growth_axis_percent": -0.62, "mean_tensile_stress_in_plane_GPa": 3.6, "mean_bond_lengths_A": {"Al–N": 1.905, "Ga–N": 1.959, "In–N": 2.098}, "band_gap_eV": {"HSE06": 3.657, "HSE06 with spin–orbit coupling": 3.657}, "HSE06_valleys_above_conduction_edge_eV": {"Γ": [0.0], "U": [1.74, 1.68, 1.74], "K": [2.26], "M": [2.7, 2.53, 2.75]}, "r2SCAN_splitting_of_top_two_valence_bands_by_strain_and_the_cells_low_symmetry_eV": 0.162, "structure_before_relaxing": {"cell_A": [[10.362, 0.0, 0.0], [0.0, 6.364, 0.0], [0.0, -3.182, 5.448]], "symbols": ["Al", "N", "In", "N", "Al", "N", "Ga", "N", "Ga", "N", "Al", "N", "Al", "N", "Ga", "N", "Al", "N", "Ga", "N", "Ga", "N", "Al", "N", "Ga", "N", "Al", "N", "Ga", "N", "Al", "N"], "positions_A": [[1.295, 0.0, 1.816], [3.238, 0.0, 1.816], [3.886, 1.591, 0.908], [0.648, 1.591, 0.908], [1.295, -1.591, 4.54], [3.238, -1.591, 4.54], [3.886, 0.0, 3.632], [0.648, 0.0, 3.632], [1.295, 3.182, 1.816], [3.238, 3.182, 1.816], [3.886, 4.773, 0.908], [0.648, 4.773, 0.908], [1.295, 1.591, 4.54], [3.238, 1.591, 4.54], [3.886, 3.182, 3.632], [0.648, 3.182, 3.632], [6.476, 0.0, 1.816], [8.419, 0.0, 1.816], [9.067, 1.591, 0.908], [5.829, 1.591, 0.908], [6.476, -1.591, 4.54], [8.419, -1.591, 4.54], [9.067, 0.0, 3.632], [5.829, 0.0, 3.632], [6.476, 3.182, 1.816], [8.419, 3.182, 1.816], [9.067, 4.773, 0.908], [5.829, 4.773, 0.908], [6.476, 1.591, 4.54], [8.419, 1.591, 4.54], [9.067, 3.182, 3.632], [5.829, 3.182, 3.632]]}, "structure_after_relaxing": {"cell_A": [[10.362, 0.0, 0.0], [0.0, 6.364, 0.0], [0.0, -3.182, 5.446]], "symbols": ["Al", "N", "In", "N", "Al", "N", "Ga", "N", "Ga", "N", "Al", "N", "Al", "N", "Ga", "N", "Al", "N", "Ga", "N", "Ga", "N", "Al", "N", "Ga", "N", "Al", "N", "Ga", "N", "Al", "N"], "positions_A": [[1.246, -0.023, 1.824], [3.133, -0.128, 1.839], [3.906, 1.579, 0.911], [0.688, 1.553, 0.899], [1.231, -1.59, 4.517], [3.112, -1.588, 4.429], [3.849, -0.008, 3.624], [0.632, 0.01, 3.637], [1.253, 3.204, 1.819], [3.2, 3.308, 1.835], [3.854, 4.784, 0.914], [0.609, 4.811, 0.883], [1.26, 1.589, 4.54], [3.192, 1.589, 4.572], [3.848, 3.191, 3.635], [0.623, 3.17, 3.679], [6.526, -0.021, 1.822], [8.434, -0.053, 1.84], [9.073, 1.579, 0.917], [6.038, 1.558, 0.934], [6.538, -1.586, 4.514], [8.5, -1.592, 4.484], [9.084, 0.005, 3.631], [5.841, 0.001, 3.594], [6.526, 3.211, 1.82], [8.495, 3.225, 1.835], [9.077, 4.778, 0.904], [5.793, 4.817, 0.933], [6.484, 1.591, 4.542], [8.472, 1.588, 4.534], [9.086, 3.173, 3.638], [5.826, 3.187, 3.638]]}}, "second_layer": {"material": "GaN", "cell": "four atoms", "unstrained_a_by_Vegards_law_A": 3.182, "mean_strain_in_plane_percent": 0.0, "strain_along_growth_axis_percent": -0.0, "mean_tensile_stress_in_plane_GPa": 0.0, "mean_bond_lengths_A": {"Ga–N": 1.947}, "band_gap_eV": {"HSE06": 3.224, "HSE06 with spin–orbit coupling": 3.222}, "HSE06_valleys_above_conduction_edge_eV": {"Γ": [-0.0], "U": [2.18, 2.18, 2.18], "K": [3.11], "M": [3.15, 3.15, 3.15]}, "r2SCAN_splitting_of_top_two_valence_bands_eV": 0.004, "structure_before_relaxing": {"cell_A": [[5.181, 0.0, 0.0], [0.0, 3.182, 0.0], [0.0, -1.591, 2.756]], "symbols": ["Ga", "N", "Ga", "N"], "positions_A": [[1.295, 0.0, 1.837], [3.238, 0.0, 1.837], [3.886, 1.591, 0.919], [0.648, 1.591, 0.919]]}, "structure_after_relaxing": {"cell_A": [[5.181, 0.0, 0.0], [0.0, 3.182, 0.0], [0.0, -1.591, 2.756]], "symbols": ["Ga", "N", "Ga", "N"], "positions_A": [[1.291, 0.0, 1.837], [3.243, 0.0, 1.837], [3.881, 1.591, 0.919], [0.652, 1.591, 0.919]]}}, "superlattice_before_relaxing": {"cell_A": [[10.362, 0.0, 0.0], [0.0, 6.364, 0.0], [0.0, 0.0, 21.915]], "symbols": ["Al", "N", "In", "N", "Al", "N", "Ga", "N", "Ga", "N", "Al", "N", "Al", "N", "Ga", "N", "Al", "N", "Ga", "N", "Ga", "N", "Al", "N", "Ga", "N", "Al", "N", "Ga", "N", "Al", "N", "Al", "N", "In", "N", "Al", "N", "Ga", "N", "Ga", "N", "Al", "N", "Al", "N", "Ga", "N", "Al", "N", "Ga", "N", "Ga", "N", "Al", "N", "Ga", "N", "Al", "N", "Ga", "N", "Al", "N", "Ga", "N", "Ga", "N", "Ga", "N", "Ga", "N", "Ga", "N", "Ga", "N", "Ga", "N", "Ga", "N", "Ga", "N", "Ga", "N", "Ga", "N", "Ga", "N", "Ga", "N", "Ga", "N", "Ga", "N", "Ga", "N", "Ga", "N", "Ga", "N", "Ga", "N", "Ga", "N", "Ga", "N", "Ga", "N", "Ga", "N", "Ga", "N", "Ga", "N", "Ga", "N", "Ga", "N", "Ga", "N", "Ga", "N", "Ga", "N", "Ga", "N", "Ga", "N"], "positions_A": [[1.246, 6.341, 1.824], [3.133, 6.236, 1.839], [3.906, 1.579, 0.911], [0.688, 1.553, 0.899], [1.231, 4.774, 4.517], [3.112, 4.776, 4.429], [3.849, 6.356, 3.624], [0.632, 0.01, 3.637], [1.253, 3.204, 1.819], [3.2, 3.308, 1.835], [3.854, 4.784, 0.914], [0.609, 4.811, 0.883], [1.26, 1.589, 4.54], [3.192, 1.589, 4.572], [3.848, 3.191, 3.635], [0.623, 3.17, 3.679], [6.526, 6.343, 1.822], [8.434, 6.311, 1.84], [9.073, 1.579, 0.917], [6.038, 1.558, 0.934], [6.538, 4.778, 4.514], [8.5, 4.772, 4.484], [9.084, 0.005, 3.631], [5.841, 0.001, 3.594], [6.526, 3.211, 1.82], [8.495, 3.225, 1.835], [9.077, 4.778, 0.904], [5.793, 4.817, 0.933], [6.484, 1.591, 4.542], [8.472, 1.588, 4.534], [9.086, 3.173, 3.638], [5.826, 3.187, 3.638], [1.246, 3.159, 7.271], [3.133, 3.054, 7.285], [3.906, 4.761, 6.357], [0.688, 4.735, 6.345], [1.231, 1.592, 9.963], [3.112, 1.594, 9.875], [3.849, 3.174, 9.07], [0.632, 3.192, 9.083], [1.253, 0.022, 7.265], [3.2, 0.126, 7.281], [3.854, 1.602, 6.36], [0.609, 1.629, 6.33], [1.26, 4.771, 9.986], [3.192, 4.771, 10.018], [3.848, 0.009, 9.081], [0.623, 6.352, 9.125], [6.526, 3.161, 7.268], [8.434, 3.129, 7.286], [9.073, 4.761, 6.363], [6.038, 4.74, 6.38], [6.538, 1.596, 9.96], [8.5, 1.59, 9.93], [9.084, 3.187, 9.077], [5.841, 3.183, 9.04], [6.526, 0.029, 7.266], [8.495, 0.043, 7.281], [9.077, 1.596, 6.35], [5.793, 1.635, 6.379], [6.484, 4.773, 9.988], [8.472, 4.77, 9.98], [9.086, 6.355, 9.084], [5.826, 0.005, 9.084], [1.291, 0.0, 12.729], [3.243, -0.0, 12.729], [3.881, 1.591, 11.811], [0.652, 1.591, 11.811], [1.291, 4.773, 15.485], [3.243, 4.773, 15.485], [3.881, 6.364, 14.566], [0.652, 0.0, 14.566], [1.291, 3.182, 18.241], [3.243, 3.182, 18.24], [3.881, 4.773, 17.322], [0.652, 4.773, 17.322], [1.291, 1.591, 20.996], [3.243, 1.591, 20.996], [3.881, 3.182, 20.078], [0.652, 3.182, 20.078], [1.291, 3.182, 12.729], [3.243, 3.182, 12.729], [3.881, 4.773, 11.811], [0.652, 4.773, 11.811], [1.291, 1.591, 15.485], [3.243, 1.591, 15.485], [3.881, 3.182, 14.566], [0.652, 3.182, 14.566], [1.291, 0.0, 18.241], [3.243, -0.0, 18.24], [3.881, 1.591, 17.322], [0.652, 1.591, 17.322], [1.291, 4.773, 20.996], [3.243, 4.773, 20.996], [3.881, 6.364, 20.078], [0.652, -0.0, 20.078], [6.472, 0.0, 12.729], [8.424, -0.0, 12.729], [9.062, 1.591, 11.811], [5.833, 1.591, 11.811], [6.472, 4.773, 15.485], [8.424, 4.773, 15.485], [9.062, 6.364, 14.566], [5.833, 0.0, 14.566], [6.472, 3.182, 18.241], [8.424, 3.182, 18.24], [9.062, 4.773, 17.322], [5.833, 4.773, 17.322], [6.472, 1.591, 20.996], [8.424, 1.591, 20.996], [9.062, 3.182, 20.078], [5.833, 3.182, 20.078], [6.472, 3.182, 12.729], [8.424, 3.182, 12.729], [9.062, 4.773, 11.811], [5.833, 4.773, 11.811], [6.472, 1.591, 15.485], [8.424, 1.591, 15.485], [9.062, 3.182, 14.566], [5.833, 3.182, 14.566], [6.472, 0.0, 18.241], [8.424, -0.0, 18.24], [9.062, 1.591, 17.322], [5.833, 1.591, 17.322], [6.472, 4.773, 20.996], [8.424, 4.773, 20.996], [9.062, 6.364, 20.078], [5.833, -0.0, 20.078]]}, "superlattice_after_relaxing": {"cell_A": [[10.362, 0.0, 0.0], [0.0, 6.364, 0.0], [0.0, 0.0, 21.915]], "symbols": ["Al", "N", "In", "N", "Al", "N", "Ga", "N", "Ga", "N", "Al", "N", "Al", "N", "Ga", "N", "Al", "N", "Ga", "N", "Ga", "N", "Al", "N", "Ga", "N", "Al", "N", "Ga", "N", "Al", "N", "Al", "N", "In", "N", "Al", "N", "Ga", "N", "Ga", "N", "Al", "N", "Al", "N", "Ga", "N", "Al", "N", "Ga", "N", "Ga", "N", "Al", "N", "Ga", "N", "Al", "N", "Ga", "N", "Al", "N", "Ga", "N", "Ga", "N", "Ga", "N", "Ga", "N", "Ga", "N", "Ga", "N", "Ga", "N", "Ga", "N", "Ga", "N", "Ga", "N", "Ga", "N", "Ga", "N", "Ga", "N", "Ga", "N", "Ga", "N", "Ga", "N", "Ga", "N", "Ga", "N", "Ga", "N", "Ga", "N", "Ga", "N", "Ga", "N", "Ga", "N", "Ga", "N", "Ga", "N", "Ga", "N", "Ga", "N", "Ga", "N", "Ga", "N", "Ga", "N", "Ga", "N", "Ga", "N"], "positions_A": [[1.249, 6.342, 1.855], [3.134, 6.241, 1.839], [3.898, 1.579, 0.878], [0.683, 1.551, 0.944], [1.231, 4.775, 4.536], [3.115, 4.776, 4.447], [3.846, 6.358, 3.633], [0.63, 0.01, 3.66], [1.252, 3.204, 1.846], [3.2, 3.303, 1.832], [3.87, 4.786, 0.928], [0.592, 4.815, 0.941], [1.257, 1.589, 4.555], [3.188, 1.588, 4.585], [3.845, 3.188, 3.642], [0.621, 3.171, 3.702], [6.522, 6.346, 1.834], [8.427, 6.316, 1.863], [9.066, 1.58, 0.937], [6.027, 1.554, 0.938], [6.531, 4.777, 4.521], [8.496, 4.773, 4.496], [9.08, 0.006, 3.646], [5.836, 0.0, 3.603], [6.521, 3.207, 1.825], [8.489, 3.223, 1.856], [9.064, 4.781, 0.94], [5.795, 4.82, 0.951], [6.479, 1.59, 4.546], [8.468, 1.588, 4.54], [9.082, 3.173, 3.654], [5.822, 3.185, 3.644], [1.244, 3.153, 7.277], [3.129, 3.037, 7.316], [3.893, 4.762, 6.393], [0.691, 4.736, 6.362], [1.257, 1.596, 9.979], [3.161, 1.593, 10.034], [3.851, 3.15, 9.105], [0.629, 3.177, 9.083], [1.249, 0.027, 7.277], [3.196, 0.141, 7.317], [3.852, 1.6, 6.372], [0.604, 1.629, 6.338], [1.257, 4.764, 9.962], [3.171, 4.767, 9.974], [3.85, 0.026, 9.122], [0.622, 6.366, 9.138], [6.52, 3.158, 7.265], [8.428, 3.125, 7.277], [9.07, 4.763, 6.371], [6.027, 4.74, 6.385], [6.49, 1.598, 9.976], [8.46, 1.591, 9.929], [9.075, 3.171, 9.063], [5.832, 3.177, 9.029], [6.52, 0.031, 7.269], [8.492, 0.048, 7.276], [9.072, 1.596, 6.348], [5.788, 1.633, 6.381], [6.487, 4.765, 9.962], [8.463, 4.768, 9.909], [9.079, 6.37, 9.077], [5.819, 0.003, 9.086], [1.29, -0.002, 12.7], [3.246, -0.005, 12.728], [3.875, 1.592, 11.827], [0.662, 1.594, 11.769], [1.291, 4.773, 15.467], [3.243, 4.773, 15.462], [3.885, 6.364, 14.557], [0.655, 0.001, 14.544], [1.293, 3.188, 18.239], [3.247, 3.2, 18.209], [3.888, 4.773, 17.285], [0.652, 4.772, 17.306], [1.262, 1.587, 20.979], [3.193, 1.592, 20.814], [3.882, 3.207, 20.04], [0.655, 3.202, 20.083], [1.291, 3.182, 12.706], [3.245, 3.185, 12.731], [3.871, 4.77, 11.797], [0.668, 4.769, 11.758], [1.292, 1.591, 15.473], [3.246, 1.591, 15.476], [3.885, 3.182, 14.559], [0.654, 3.181, 14.546], [1.293, -0.005, 18.231], [3.245, -0.016, 18.203], [3.882, 1.593, 17.314], [0.656, 1.593, 17.317], [1.298, 4.78, 21.028], [3.269, 4.777, 21.041], [3.882, 6.344, 20.033], [0.653, -0.017, 20.069], [6.473, -0.002, 12.716], [8.429, -0.003, 12.705], [9.071, 1.591, 11.79], [5.833, 1.594, 11.804], [6.479, 4.773, 15.476], [8.43, 4.773, 15.474], [9.065, 6.364, 14.551], [5.84, 0.0, 14.557], [6.477, 3.186, 18.243], [8.429, 3.187, 18.25], [9.065, 4.773, 17.315], [5.841, 4.772, 17.314], [6.523, 1.588, 20.98], [8.468, 1.591, 20.995], [9.07, 3.202, 20.093], [5.844, 3.187, 20.09], [6.474, 3.184, 12.722], [8.428, 3.184, 12.708], [9.072, 4.771, 11.777], [5.834, 4.769, 11.795], [6.476, 1.591, 15.481], [8.429, 1.591, 15.48], [9.066, 3.181, 14.552], [5.839, 3.182, 14.56], [6.477, -0.002, 18.235], [8.428, -0.005, 18.245], [9.066, 1.592, 17.326], [5.838, 1.593, 17.322], [6.471, 4.781, 21.022], [8.433, 4.775, 21.068], [9.069, 6.346, 20.086], [5.842, 0.0, 20.075]]}, "run_times": ["r²SCAN+rVV10 relaxation of a strained layer in VASP, 2 runs (4 to 32 atoms): 87 to 894 s each on 16 vCPUs (AMD EPYC, Intel Xeon).", "r²SCAN and HSE06 levels of a strained layer in VASP, 2 runs (4 to 32 atoms): 257 to 1,621 s each on 16 vCPUs (AMD EPYC).", "r²SCAN levels of a strained layer, without and with spin–orbit coupling, in VASP, 2 runs (4 to 32 atoms): 47 to 542 s each on 16 vCPUs (AMD EPYC).", "r²SCAN relaxation of the superlattice in VASP (128 atoms): 2,121 s on 60 vCPUs (AMD EPYC)."]}